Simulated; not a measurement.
{"formula": "ZnSnSi4O10", "space_group": "P4/ncc", "property": "relaxed structure and formation energy", "method": {"name": "r²SCAN", "program": "dft", "known_error": "On oxides and halides in our tests, it missed measured formation enthalpies by 0.07 eV per atom and volumes by 1% on average. Its competing phases and elements may have used any of our builds. Put on one zero, their energies agreed within 0.13 meV per atom in nine of ten, but about one magnetic run in fifty ended in another state."}, "notes": ["The values with spin–orbit coupling rest on a further run, with no atom moved. All the others leave it out.", "The hull is built from a list of measured and predicted phases of these elements, in the same method. Most of those were relaxed by a learned potential and then loosely by DFT, which in a few left the potential's cell as it was.", "A label such as O1 counts that element's sites, in the structure's order.", "The formation energy is relative to hcp Zn, grey Sn, diamond Si and O₂ molecules.", "Our list of phases has no other structure of this formula, so none was compared.", "The relaxed crystal is itself among the listed phases, one from the Materials Project.", "The gap in r²SCAN is typically 20 to 30% too narrow, by our tests."], "structure": {"origin_choice": 2, "cell": {"a": 7.459, "c": 14.778}, "sites": [["Zn", "4b", 0.75, 0.25, 0], ["Sn", "4c", 0.25, 0.25, 0.1181], ["Si", "16g", 0.0133, 0.6109, 0.1468], ["O", "8f", 0.5762, 0.4238, 0.25], ["O", "16g", 0.0121, 0.1768, 0.8681], ["O", "16g", 0.0406, 0.6605, 0.425]], "relaxed_in": "r²SCAN", "before_relaxation": {"source": "a calculated one from the Materials Project", "space_group": "P4/ncc", "origin_choice": 2, "cell": {"a": 7.639, "c": 15.052}, "sites": [["Zn", "4b", 0.75, 0.25, 0], ["Sn", "4c", 0.25, 0.25, 0.0991], ["Si", "16g", 0.012, 0.6147, 0.1485], ["O", "8f", 0.576, 0.424, 0.25], ["O", "16g", 0.0167, 0.1757, 0.865], ["O", "16g", 0.0495, 0.6558, 0.424]]}}, "values": {"formation_energy_eV_per_atom": -2.555, "energy_above_hull_meV_per_atom": 98, "cohesive_energy_eV_per_atom": 5.79, "band_gap_eV": 3.36, "gap_is_direct": true, "least_direct_gap_eV": 3.36, "density_g_per_cm3": 3.69, "volume_Å3_per_atom": 12.85, "magnetic_order": "none", "formation_energy_with_spin_orbit_eV_per_atom": -2.553, "band_gap_with_spin_orbit_eV": 3.33, "least_direct_gap_with_spin_orbit_eV": 3.33, "dimensions_of_bonding": 3, "is_polar": false, "nearest_neighbours_Å": {"Si–O": 1.61, "Zn–O": 2.03, "Sn–O": 2.36}, "neighbours": {"Zn": "4 O at 2.03 Å [ZnO₄ tetrahedron, angles 107 to 114°]", "Sn": "4 O at 2.36 Å [SnO₄, all to one side, with angles of 86 and 149°]", "Si": "4 O (3 at 1.61 and 1 at 1.62 Å) [SiO₄ tetrahedron]", "O1": "2 Si at 1.62 Å (169° apart)", "O2": "2 Si at 1.61 Å (154° apart)", "O3": "1 Si at 1.61 Å, 1 Zn at 2.03 Å (Si–O–Zn 109°) and 1 Sn at 2.36 Å"}, "shortest_distances_of_other_pairs_Å": {"Zn–Si": 2.98, "Si–Si": 3.14, "Sn–Si": 3.25}, "lowest_mixture_of_other_formulas": [{"formula": "SiO2", "space_group": "P3_221", "share_of_atoms": 0.656, "formation_energy_eV_per_atom": -3.021, "structure_is_from": "the Materials Project"}, {"formula": "Zn2SiO4", "space_group": "R-3", "share_of_atoms": 0.219, "formation_energy_eV_per_atom": -2.263, "structure_is_from": "the Materials Project"}, {"formula": "SnO2", "space_group": "P4_2/mnm", "share_of_atoms": 0.094, "formation_energy_eV_per_atom": -1.869, "structure_is_from": "the Materials Project"}, {"formula": "Sn", "share_of_atoms": 0.031}], "energy_above_that_mixture_meV_per_atom": 98}, "notes_on_the_results": {"notes": ["DFT reaches this structure both by itself and after a learned potential has taken the relaxation's first steps. No distortion of lower symmetry was looked for, except any that an order of spins or orbitals brings, so the crystal may be unstable against one.", "Through its 4 O, Zn shares corners with 4 Sn and 4 Si. Through its 4 O, Sn shares corners with 4 Zn and 4 Si. Through its 4 O, Si shares corners with 1 Zn, 1 Sn and 3 Si (Si–O–Si 154 to 169°).", "No moments survive from a start with parallel spins.", "The band gap is direct, at Γ. The conduction bands are as low at a point near k = (0.2, 0, 0), to within 0.01 eV. Here k is in the reciprocal axes of the conventional cell."]}, "run_times": {"relaxation_and_ground_state": ["The learned potential PET-MAD, first guess at the structure, which DFT may not use (64 atoms): 24 s on 4 vCPUs (AMD EPYC).", "r²SCAN single point, 3 runs (64 atoms): from 10 s (18 k-points, spin-polarised) to 24 s (75 k-points) on 16 vCPUs, summing to 47 s.", "r²SCAN single point (64 atoms, 8 k-points): 25 s on 4 vCPUs (Intel Xeon).", "r²SCAN relaxation, 2 runs (64 atoms): 10 s (8 k-points, 7 steps) and 18 s (18 k-points, 6 steps) on 16 vCPUs (AMD EPYC).", "r²SCAN single point with band energies, 2 runs (64 atoms, 18 k-points): 11 s (bands at 16 k-points) and 12 s (bands at 10 k-points) on 16 vCPUs.", "r²SCAN+SOC single point with band energies, 2 runs (64 atoms, 8 k-points, bands at 9 k-points): 32 to 35 s each on 16 vCPUs (AMD EPYC).", "Together these used 47 vCPU-minutes."]}}